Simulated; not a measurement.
{"material": "amorphous Sn₆₀In₄₀ oxide", "nominal_atomic_percent": {"In": 14.29, "O": 64.29, "Sn": 21.43}, "how_its_cells_were_made": "The learned potential PET-MAD-S 1.6 cooled 6 melts of about 98 atoms (starting temperature 3300 to 3700 K) at 73 to 240 K/ps, with its pressure corrected to DFT's, to 45% of their starting temperature, and then to 300 K in a few ps. VASP, in r²SCAN+rVV10 without spin, then relaxed each glass's atoms and volume at 0 K. Springs kept the hot anions from pairing. So fast a quench leaves more disorder than a real glass has, and the composition may really crystallise or unmix.", "cell": "Number 3 of 6. One cell's values scatter about the glass's.", "atoms_in_the_cell": {"In": 14, "O": 63, "Sn": 21}, "structure": {"method": "A learned potential's quench, last relaxed in r²SCAN+rVV10 by our DFT code.", "cubic_cell_side_angstrom": 10.826, "positions_angstrom": {"In": [[10.66, 6.22, 10.33], [7.4, 5.09, 9.7], [8.88, 7.35, 4.23], [0.98, 1.52, 0.82], [0.78, 8.35, 6.17], [8.45, 7.99, 8.45], [4.83, 2.89, 8.53], [6.39, 6.01, 6.55], [2.6, 0.75, 6.17], [9.78, 10.81, 7.53], [6.54, 0.09, 5.95], [6.34, 6.04, 2.3], [10.49, 2.41, 5.41], [5.16, 7.86, 9.71]], "O": [[10.53, 0.86, 4.03], [5.61, 4.04, 10.17], [1.74, 2.5, 5.2], [3.19, 2.08, 7.61], [1.76, 6.02, 9.78], [3.71, 7.38, 8.21], [6.28, 2.2, 5.56], [9.13, 3.92, 6.05], [4.56, 7.0, 3.01], [5.16, 10.29, 4.27], [7.21, 8.91, 10.22], [0.02, 3.65, 3.52], [7.23, 1.34, 10.81], [0.87, 4.2, 7.52], [5.78, 1.32, 2.38], [10.69, 6.31, 4.76], [9.04, 0.46, 9.39], [3.71, 5.14, 6.51], [7.45, 9.8, 7.57], [7.45, 6.51, 0.56], [1.79, 8.3, 2.86], [7.79, 10.56, 4.17], [10.07, 8.85, 7.52], [8.41, 6.72, 6.24], [8.49, 3.36, 8.77], [0.77, 6.69, 7.35], [5.01, 9.98, 9.39], [2.08, 9.73, 7.03], [10.55, 5.29, 1.4], [2.33, 5.34, 3.86], [4.5, 1.68, 10.46], [6.41, 1.48, 8.08], [8.16, 5.45, 3.28], [2.3, 3.41, 1.43], [9.77, 8.05, 10.3], [6.63, 6.79, 8.56], [8.1, 3.81, 0.57], [0.17, 2.84, 10.08], [1.85, 0.85, 9.81], [8.04, 10.19, 1.59], [7.25, 7.97, 2.86], [4.74, 9.62, 1.75], [2.13, 6.33, 1.44], [3.02, 8.82, 10.73], [6.33, 4.21, 7.53], [2.4, 10.73, 4.2], [3.04, 3.99, 9.27], [0.51, 1.34, 7.19], [8.72, 1.28, 6.29], [10.39, 9.06, 4.68], [5.68, 5.03, 4.59], [2.7, 7.7, 5.41], [5.59, 4.04, 2.1], [5.31, 7.57, 5.76], [3.92, 2.46, 3.77], [4.48, 6.46, 0.37], [9.94, 7.74, 2.38], [4.57, 10.57, 6.67], [8.01, 2.59, 3.26], [9.3, 5.88, 8.72], [2.7, 0.51, 1.53], [10.75, 10.61, 1.68], [9.8, 2.11, 1.42]], "Sn": [[3.95, 0.52, 3.06], [2.42, 5.66, 7.89], [9.03, 2.26, 10.31], [2.09, 3.42, 3.5], [5.96, 3.08, 3.85], [8.49, 8.24, 0.97], [0.74, 9.96, 3.35], [10.09, 5.48, 6.81], [3.5, 10.75, 10.5], [9.21, 4.04, 2.32], [0.71, 6.46, 2.89], [7.66, 2.8, 7.04], [6.94, 10.75, 9.33], [3.0, 4.98, 0.23], [5.91, 2.61, 0.72], [1.47, 2.51, 8.56], [3.86, 8.73, 6.71], [3.41, 7.92, 1.63], [6.46, 9.81, 2.85], [3.93, 6.22, 4.79], [8.98, 0.75, 2.79]]}}, "density": {"method": "The volume that VASP's r²SCAN+rVV10 gave after the learned potential's quench.", "known_error": "It was 4% from the measured density (root mean square) in 45 oxide glasses and dense films.", "g_per_cm3": 6.69}, "thermal_conductivity": {"method": "Calculated by the harmonic theory of Allen and Feldman, in r²SCAN+rVV10 without spin, by our plane-wave PAW DFT code. That relaxed the cell's atoms again at its volume, to 0.003 eV/Å, and found its force constants by perturbation theory, at 500 eV and Γ. They were interpolated to 4×4×4 wavevectors, with the long-ranged forces of the Born charges. A mode's diffusivity sums its couplings to the others by the heat flux, and we gave that sum's delta function a Gaussian's standard deviation of 1.1 meV, which is four spacings of the lower half of the modes. The modes have Bose–Einstein statistics, and the structure is frozen at every temperature. Anharmonicity, the long free paths of sound waves, any electrons' heat and a film's interfaces are left out.", "known_error": "It usually reads low, and it failed its check on films. For about 55 bulk oxide glasses at room temperature, it gave a median 0.8 of the measured value, and 0.65 to 1.1 for eight in ten. About a quarter of those were measured as diffusivities, which we multiplied by our own heat capacities. For 19 oxide and nitride films the median was 0.8 too, but that range was 0.5 to 1.6, and it predicted the changes between one laboratory's films no better than assuming none. In–Zn and In–Ga–Zn oxides read 0.45 to 0.75, and no oxide of Hf or Zr could be checked. Other temperatures are nearly unchecked, and the cold values can be much lower still, as Si₃N₄'s was at 100 K.", "at_300_k_w_per_m_k": 0.786, "along_x_y_and_z_at_300_k_w_per_m_k": [0.778, 0.791, 0.79], "by_temperature_w_per_m_k": {"100 K": 0.426, "150 K": 0.568, "200 K": 0.668, "250 K": 0.737, "300 K": 0.786, "400 K": 0.846, "500 K": 0.879, "600 K": 0.899}}, "dielectric_response": {"method": "Perturbation theory in r²SCAN+rVV10 by our DFT code, on a shifted 2×2×2 mesh, with the ions' part from the harmonic modes at Γ. One soft mode can dominate that part in a cell.", "known_error": "These weren't themselves checked against measurements. In 356 oxide cells both constants were a median 2% above those of a method in VASP, whose static constant erred by about 25% against measured oxides. That one was 1.6 to 1.8 times too high for five of nine films with much La or Zr, and only 0.4 to 0.6 of the four highest measured constants, those of Nb₂O₅, SrTa₂O₆, LaLuO₃ and a bismuth borate.", "electronic_dielectric_constant": 4.4, "static_dielectric_constant": 15.5, "mean_born_charges_e": {"In": 3.38, "O": -2.1, "Sn": 4.03}}, "notes_on_the_results": {"remarks": ["1 of the 6 melts showed Bragg peaks at first, and ended amorphous only when cooled again, faster."]}, "run_times": ["r²SCAN+rVV10 relaxation, perturbation theory with a field and Allen–Feldman sums in our DFT code (98 atoms): 630 s on 16 vCPUs (AMD EPYC)."]}